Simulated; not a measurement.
{"reaction": "BMe2(NEtMe) → BMe(NEtMe) + Me", "what": "Loss of Me from (ethylmethylamino)dimethylborane as a radical, in the gas", "ligands": {"Me": "methyl", "NEtMe": "ethylmethylamido"}, "about": "Each species is calculated as one uncharged molecule in vacuum, in its lowest form found, whatever its form in a real solid, liquid or vapour. Molecules are chosen to fill series, and some have never been made.", "series": ["Loss of Me from MMe2(NEtMe) as a radical, in the gas", "Loss of X from B(NEtMe)X2 as a radical, in the gas", "Loss of Me from BMe2Z as a radical, in the gas"], "method": {"program": "The DFT code, in Gaussian basis sets, with all electrons and scalar relativity (X2C).", "structures": "Shapes, conformers and spins were searched with the learned potential OrbMol-v2. The lowest few of each spin were then relaxed in PBE0-D3(BJ), which also gave the harmonic vibrations. That used x2c-TZVPPall on C and H, and the energies' basis on other atoms.", "energies": "Single points on those structures, each with a search for lower electronic states, in x2c-TZVPPall (quadruple zeta from K on) with added diffuse functions, and with no counterpoise correction. Open shells are unrestricted, and so is a singlet where that lowers it. Each species has the spin that is lowest in ωB97M-V, which is the main method. ωB97M(2) is a double hybrid.", "CCSD(T)": "On restricted Hartree–Fock orbitals, in x2c-TZVPPall, plus MP2's change on going to x2c-QZVPPall with added diffuse functions. Hf to Hg instead have cc-pwCVTZ-PP and cc-pwCVQZ-PP, with core potentials. The valence is correlated, with any shells just under it, and the rest is frozen. It isn't extrapolated to a complete basis.", "thermal_terms": "An ideal gas at 1 bar, of rigid rotors with PBE0-D3(BJ)'s unscaled harmonic vibrations. The entropy of modes under about 100 cm⁻¹ is damped by Grimme's formula. Only one conformer counts, so entropies and free energies of floppy molecules are rough. All the methods share these terms, and the spin–orbit shift.", "charges_and_bond_orders": "Intrinsic charges and spin populations come from the DFT code's own form of intrinsic atomic orbitals, and bond orders are Wiberg–Mayer indices in similar orbitals.", "spin_orbit_coupling": "Only degenerate radicals' first-order lowering is counted, from their PBE0 orbitals, or for a free atom from the DFT code's built-in PBE atom."}, "check_against_measurements": "This reaction counts as unchecked, as the check had too few cases like it. On 36 measured main-group bond enthalpies (nearly all to H, halogens or alkyls, and none of them to Ga or In), ωB97M-V is off by a mean of 10 kJ/mol (3.1%), and passes the marks that were set beforehand.", "check_of_the_search": "Of 139 random reactions that were searched again, with 2.5 times the effort and other random starts, 0 of 263 species and 2 of 32 saddles came out over 4 kJ/mol lower. The largest fall in a barrier was 41 kJ/mol (13%). The reaction enthalpies moved by a mean of 0.1 kJ/mol (0.04%). That leaves out 1 whose repeat hadn't ended.", "products_less_reactants": {"enthalpy_at_298_K_kJ_per_mol": {"ωB97M-V": 434.1, "PBE0-D3(BJ)": 413.2, "r²SCAN-D4": 391.0, "ωB97M(2)": 431.0, "CCSD(T)": 422.7}, "agreement": "The 5 values agree on its sign. They span 43 kJ/mol, or 10% of ωB97M-V's.", "its_parts_kJ_per_mol": {"ωB97M-V electronic energy": 452.5, "spin–orbit shift": 0.0, "PBE0-D3(BJ) zero-point energy": -24.6, "heating to 298 K": 6.2}, "PBE0-D3(BJ)_entropy_at_298_K_J_per_mol_K": 170, "ωB97M-V_Gibbs_energy_at_1_bar_kJ_per_mol": {"298 K": 383, "500 K": 348, "700 K": 313}, "D3(BJ)_dispersion's_part_of_PBE0's_value_kJ_per_mol": 8.0}, "the_broken_bond_in_PBE0-D3(BJ)": {"ligand": "Me", "distances_Å": {"B–C": 1.586}, "bond_order": 0.99, "relaxed_force_constant_N_per_m": 351, "ligand's_intrinsic_charge_e": -0.16, "ligand's_Bader_charge_e": -0.67, "electronic_energy_to_part_the_unrelaxed_fragments_kJ_per_mol": 480, "their_relaxation_afterwards_kJ_per_mol": {"the rest": -7, "the ligand": -41}}, "ceilings_on_the_rate": {"method": "A rough ceiling, as no path was searched: the equilibrium constant, times the rate at which the two products would rejoin if every collision of hard spheres 5 Å across did so, and at most kT/h. A barrier to rejoining, a change of spin or the need to line up makes the real rate lower, perhaps by powers of ten. It's the forward rate alone, in the high-pressure limit, so a small molecule at a reactor's pressure can be far slower, and a surface far faster. The rates aren't checked against measurements, and an error of 10 kJ/mol changes one 8-fold at 300 °C. The methods share their entropies, whose error can be tenfold too, and isn't in the spread.", "200 °C": {"log10_of_the_rate_per_s": {"ωB97M-V": -28.9, "PBE0-D3(BJ)": -26.6, "r²SCAN-D4": -24.2, "ωB97M(2)": -28.6, "CCSD(T)": -27.7}, "spread_across_methods_in_powers_of_ten": 4.8, "in_ωB97M-V": {"set_by": "the products' parting", "ΔH_kJ_per_mol": 435, "log10_of_the_prefactor_of_exp(−ΔH/RT)_per_s": 19.1}}, "300 °C": {"log10_of_the_rate_per_s": {"ωB97M-V": -20.6, "PBE0-D3(BJ)": -18.7, "r²SCAN-D4": -16.7, "ωB97M(2)": -20.3, "CCSD(T)": -19.6}, "spread_across_methods_in_powers_of_ten": 3.9, "in_ωB97M-V": {"set_by": "the products' parting", "ΔH_kJ_per_mol": 435, "log10_of_the_prefactor_of_exp(−ΔH/RT)_per_s": 19.1}}, "400 °C": {"log10_of_the_rate_per_s": {"ωB97M-V": -14.7, "PBE0-D3(BJ)": -13.1, "r²SCAN-D4": -11.4, "ωB97M(2)": -14.5, "CCSD(T)": -13.8}, "spread_across_methods_in_powers_of_ten": 3.3, "in_ωB97M-V": {"set_by": "the products' parting", "ΔH_kJ_per_mol": 435, "log10_of_the_prefactor_of_exp(−ΔH/RT)_per_s": 19.0}}}, "species": [{"species": "BMe2(NEtMe)", "name": "(ethylmethylamino)dimethylborane", "formula": "C5H14BN", "spin": "singlet", "starts_relaxed": {"by the learned potential": 32, "by DFT, until clearly higher": 1}, "in_PBE0-D3(BJ)": {"bonds_to_the_centre": [{"ligand": "Me", "count": 2, "distances_Å": {"B–C": 1.586}, "bond_order": 0.99, "relaxed_force_constant_N_per_m": 351, "ligand's_intrinsic_charge_e": -0.16}, {"ligand": "NEtMe", "count": 1, "distances_Å": {"B–N": 1.405}, "bond_order": 1.34, "relaxed_force_constant_N_per_m": 613, "ligand's_intrinsic_charge_e": -0.01}], "angles_degrees": {"C–B–C": [118], "C–B–N": [120, 122]}, "centre's_charge_e": {"intrinsic": 0.32, "Bader": 2.05}, "dipole_moment_D": 1.27, "highest_filled_level_eV": -6.87, "orbital_gap_eV": 6.67, "zero_point_energy_kJ_per_mol": 498.1, "entropy_at_298_K_J_per_mol_K": 405, "strongest_harmonic_infrared_bands_[cm⁻¹,km/mol]": [[1340, 107], [1440, 65], [1544, 151], [3033, 68], [3132, 89]], "atoms_Å": "B 0.000 0.000 0.000; C -1.022 -0.270 -1.182; H -2.048 -0.354 -0.806; H -1.019 0.541 -1.912; H -0.815 -1.199 -1.723; C 0.686 1.421 0.073; H -0.074 2.199 -0.048; H 1.251 1.651 0.977; H 1.362 1.544 -0.781; C 0.539 -0.398 3.340; C 1.204 -0.843 2.048; N 0.272 -1.002 0.946; C -0.379 -2.292 0.950; H 0.080 0.584 3.212; H 1.269 -0.333 4.150; H -0.241 -1.095 3.649; H 1.973 -0.125 1.765; H 1.717 -1.798 2.206; H -0.890 -2.477 1.900; H -1.120 -2.352 0.158; H 0.348 -3.100 0.805"}}, {"species": "BMe(NEtMe)", "name": "(ethylmethylamido)(methyl)boron", "formula": "C4H11BN", "spin": "doublet", "⟨S²⟩_in_ωB97M-V": 0.753, "starts_relaxed": {"by the learned potential": 32, "by DFT, until clearly higher": 3}, "in_PBE0-D3(BJ)": {"bonds_to_the_centre": [{"ligand": "Me", "count": 1, "distances_Å": {"B–C": 1.563}, "bond_order": 1.05, "relaxed_force_constant_N_per_m": 367, "ligand's_intrinsic_charge_e": -0.14}, {"ligand": "NEtMe", "count": 1, "distances_Å": {"B–N": 1.381}, "bond_order": 1.42, "relaxed_force_constant_N_per_m": 671, "ligand's_intrinsic_charge_e": 0.0}], "angles_degrees": {"C–B–N": [128]}, "centre's_charge_e": {"intrinsic": 0.14, "Bader": 1.43}, "centre's_intrinsic_spin_population": 0.94, "dipole_moment_D": 1.92, "highest_filled_level_eV": -4.82, "orbital_gap_eV": 4.2, "zero_point_energy_kJ_per_mol": 395.4, "entropy_at_298_K_J_per_mol_K": 380, "strongest_harmonic_infrared_bands_[cm⁻¹,km/mol]": [[1321, 47], [1551, 132], [3016, 54], [3026, 55], [3131, 64]], "atoms_Å": "B 0.000 0.000 0.000; C 0.111 1.466 0.529; H 0.900 1.547 1.286; H -0.824 1.783 1.006; H 0.339 2.187 -0.255; C -1.769 -3.019 0.026; C -0.362 -2.453 0.085; N -0.284 -1.146 0.717; C -0.527 -1.153 2.147; H -1.765 -3.985 -0.484; H -2.428 -2.345 -0.524; H -2.192 -3.175 1.020; H 0.296 -3.146 0.625; H 0.036 -2.345 -0.925; H -0.358 -0.160 2.559; H 0.149 -1.855 2.647; H -1.553 -1.448 2.383"}}, {"species": "Me", "name": "methyl radical", "formula": "CH3", "smiles": "[CH3]", "spin": "doublet", "⟨S²⟩_in_ωB97M-V": 0.753}], "run_times": ["search over shapes, conformers and spins, with the learned potential OrbMol-v2, 3 runs (4 to 21 atoms): 14 to 96 s each on 4 vCPUs (AMD EPYC).", "PBE0-D3(BJ) relaxations and vibrations, in the DFT code, 2 runs (17 to 21 atoms): 39 to 137 s each on 8 vCPUs (AMD EPYC).", "single points in four functionals, with PBE0's charges and bond orders, in the DFT code, 2 runs (17 to 21 atoms): 54 to 60 s each on 8 vCPUs (AMD EPYC).", "PBE0-D3(BJ) relaxations and vibrations, in the DFT code (4 atoms): 14 s on 4 vCPUs (Intel Xeon).", "single points in four functionals, with PBE0's charges and bond orders, in the DFT code (4 atoms): 15 s on 4 vCPUs (AMD EPYC).", "CCSD(T) in a triple-zeta basis, and MP2 in a quadruple-zeta one, in the DFT code, 2 runs (17 to 21 atoms): 222 to 490 s each on 16 vCPUs (AMD EPYC).", "CCSD(T) in a triple-zeta basis, and MP2 in a quadruple-zeta one, in the DFT code (4 atoms): 4 s on 4 vCPUs (AMD EPYC).", "PBE0-D3(BJ) single points of the two unrelaxed fragments, in the DFT code (17 atoms): 8 s on 4 vCPUs (AMD EPYC)."]}